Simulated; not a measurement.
{"material": "amorphous In₅₂Sn₃₂W₁₆ oxide", "family": "amorphous oxide semiconductors", "design": {"base": "In", "second": "W", "second_percent": 16, "third": "Sn", "third_percent": 32, "fourth": null, "fourth_percent": 0}, "nominal_atomic_percent": {"In": 17.93, "O": 65.52, "Sn": 11.03, "W": 5.52}, "method": "One cell of this glass, which learned potentials quenched from the melt and DFT then relaxed. One cell's values scatter about the glass's. Springs kept the hot anions from pairing. So fast a quench leaves more disorder than a real glass has, and the composition may really crystallise or unmix. VASP then calculated the cells in r²SCAN+rVV10 at one k-point, without spin. A cell counts as relaxed if no force is over 0.15 eV/Å. A learned potential proposes how the ions follow a strain or a field, and directions in which it slides are pinned. That can leave one cell's modulus a fifth too high. The moduli are Voigt's averages, an upper bound. Neighbours are counted within 1.32 times the cation's usual distance to its three nearest anions, and their means are over the cations. The mean bond length averages each kind of bond's median. The formation energy is from the elements' crystals and molecules, whose runs had their own cutoff and k-meshes, with no correction. The electrons' responses are plain r²SCAN's. The spectrum is of independent electrons on a finer mesh, with the empty bands raised by HSE06's shift. Tauc's line is fitted where α is 30,000 to 200,000 per cm, and no gap is given where it ends well below the cells' lowest transitions. The index is at 633 nm, from ε∞ in a finite field, with that spectrum's dispersion.", "check_against_measurements": {"summary": "Against measurements on dense films and bulk glasses of oxides and oxynitrides, this method's mean error, and its root-mean-square error in a change, were: density 1% low and 5% (45 cases); Young's modulus 18% low and 21% (29 cases); index 1% high and 3% (34 cases); dielectric constant κ 3% low and 37% (76 cases); Tauc gap 13% low and 23% (31 cases, and 1 with no value). Over amorphous materials of all sorts, they were 1% high and 2% for 50 bond lengths, and 1% high and 13% for 53 coordination numbers. No formation energy or thermal conductivity was compared.", "properties": {"density": {"bar": "met", "least_change_taken_as_resolved": "12%"}, "Young's modulus": {"bar": "missed, with an error in a change of 21% (23% among films), against a bar of 11% and 64% for predicting no change", "least_change_taken_as_resolved": "26%"}, "refractive index": {"bar": "missed, with an error in a change of 4.1% among films, against a bar of 3.5% and 19% for predicting no change", "least_change_taken_as_resolved": "7%"}, "dielectric constant κ": {"bar": "missed, with an error in a change of 37% (45% among films), against a bar of 15% and 90% for predicting no change", "least_change_taken_as_resolved": "57%"}, "mean bond length": {"bar": "missed, with an error in a change of 2.7% among films, against a bar of 2% and 22% for predicting no change", "least_change_taken_as_resolved": "4%"}, "mean coordination number": {"bar": "missed, with an error in a change of 13% (15% among films), against a bar of 10% and 69% for predicting no change", "least_change_taken_as_resolved": "17%"}}}, "atoms_in_the_cell": {"In": 18, "O": 67, "Sn": 11, "W": 6}, "density_g_per_cm3": 6.662, "youngs_modulus_gpa": 92.62, "mean_coordination": 5.514, "mean_bond_length_angstrom": 2.071, "formation_energy_ev_per_atom": -1.873, "bulk_modulus_gpa": 82.125, "shear_modulus_gpa": 35.296, "failures": [], "structure_from_the_learned_potential": {"cubic_cell_side_angstrom": 11.172, "positions_angstrom": {"In": [[6.121, 5.98, 5.85], [6.728, 11.059, 5.241], [2.092, 4.692, 2.758], [7.275, 1.273, 2.141], [5.064, 3.011, 3.728], [4.774, 6.524, 0.543], [10.326, 10.161, 2.006], [9.605, 8.777, 10.416], [6.84, 9.31, 1.76], [8.028, 6.237, 9.186], [7.406, 3.073, 7.4], [7.682, 5.323, 3.092], [3.831, 9.895, 9.409], [1.37, 11.13, 6.981], [10.653, 8.333, 7.447], [8.671, 8.39, 4.522], [0.416, 7.467, 4.319], [3.904, 2.184, 0.509]], "O": [[0.801, 1.297, 8.812], [5.391, 3.65, 10.509], [1.378, 9.034, 6.659], [6.1, 6.708, 10.076], [6.282, 11.067, 0.887], [10.269, 4.384, 1.138], [6.447, 5.235, 1.318], [6.5, 4.308, 4.547], [10.453, 9.176, 3.787], [4.589, 7.511, 5.116], [3.215, 0.13, 7.898], [7.025, 5.013, 7.616], [9.21, 6.775, 10.898], [8.039, 4.367, 10.197], [9.745, 2.981, 3.788], [6.306, 7.441, 7.466], [10.889, 1.337, 5.991], [9.687, 3.969, 6.274], [3.605, 2.734, 6.567], [4.268, 5.493, 6.988], [7.265, 6.914, 4.47], [6.04, 1.829, 8.384], [4.069, 9.985, 3.064], [1.251, 10.761, 2.404], [7.492, 1.932, 11.052], [2.973, 3.002, 9.591], [10.103, 7.336, 5.776], [9.929, 5.492, 8.311], [9.408, 2.489, 8.352], [5.652, 10.26, 6.737], [3.595, 8.123, 8.099], [3.548, 5.871, 9.979], [1.767, 10.146, 10.031], [10.602, 10.634, 10.974], [8.647, 8.244, 8.583], [10.722, 1.938, 0.071], [3.557, 4.342, 4.214], [1.102, 3.786, 4.748], [3.359, 6.411, 2.127], [0.917, 3.757, 7.254], [0.551, 6.008, 2.876], [5.558, 2.674, 1.691], [1.138, 6.137, 0.08], [9.145, 6.712, 2.693], [8.383, 9.891, 6.307], [0.313, 3.943, 9.875], [3.346, 1.524, 2.815], [9.4, 0.954, 2.18], [6.161, 1.293, 3.912], [7.491, 9.947, 3.623], [8.057, 10.988, 8.845], [2.259, 0.219, 5.057], [7.995, 1.497, 6.186], [3.505, 8.389, 10.988], [2.284, 8.45, 4.22], [5.572, 7.806, 2.031], [0.172, 8.023, 9.362], [8.118, 3.316, 1.896], [2.835, 3.923, 1.009], [5.922, 9.721, 9.541], [0.666, 2.639, 2.398], [0.132, 8.343, 1.017], [4.482, 0.795, 10.168], [2.045, 1.166, 0.337], [10.707, 10.447, 7.79], [8.67, 9.391, 0.96], [1.83, 6.246, 5.887]], "Sn": [[10.481, 6.397, 1.239], [2.936, 7.912, 6.197], [9.232, 0.43, 7.296], [4.817, 6.579, 8.579], [4.028, 1.904, 8.332], [2.715, 4.437, 6.079], [1.563, 8.098, 10.778], [7.012, 9.308, 7.835], [6.53, 0.467, 10.07], [3.989, 7.918, 3.25], [2.133, 4.574, 10.456]], "W": [[10.252, 2.654, 1.66], [10.632, 3.891, 8.316], [10.724, 3.0, 5.227], [0.795, 0.555, 10.423], [2.68, 11.138, 3.36], [6.905, 3.741, 0.237]]}}, "structure_relaxed_by_dft": {"cubic_cell_side_angstrom": 11.141, "positions_angstrom": {"In": [[6.031, 5.941, 5.926], [6.808, 10.897, 5.156], [2.204, 4.91, 2.813], [7.045, 1.2, 2.082], [4.926, 2.871, 3.876], [4.801, 6.4, 0.594], [10.281, 10.161, 1.987], [9.636, 8.708, 10.378], [6.829, 9.228, 1.629], [7.995, 6.169, 9.144], [7.133, 3.084, 6.866], [7.809, 5.011, 3.267], [3.798, 9.946, 9.403], [1.339, 11.097, 6.914], [10.531, 8.358, 7.377], [8.654, 8.124, 4.328], [0.534, 7.615, 4.371], [3.824, 2.221, 0.532]], "O": [[0.794, 1.371, 8.809], [5.286, 3.801, 10.528], [1.312, 9.005, 6.512], [6.078, 6.68, 10.103], [6.231, 10.96, 0.756], [10.435, 4.31, 1.39], [6.456, 5.147, 1.495], [6.477, 3.98, 4.904], [10.39, 9.154, 3.749], [4.656, 7.561, 5.082], [3.17, 0.172, 7.849], [7.034, 4.957, 7.593], [9.244, 6.7, 10.855], [8.011, 4.39, 10.276], [9.434, 3.408, 3.823], [6.241, 7.419, 7.512], [10.895, 1.248, 5.773], [10.251, 3.841, 6.184], [3.708, 2.809, 6.486], [4.204, 5.567, 7.053], [7.281, 6.597, 4.518], [6.003, 1.876, 8.245], [4.181, 10.027, 2.872], [1.258, 10.685, 2.395], [7.344, 1.951, 11.02], [2.977, 2.999, 9.617], [10.083, 7.296, 5.715], [9.857, 5.443, 8.231], [9.501, 2.479, 8.17], [5.633, 10.158, 6.63], [3.514, 8.184, 8.093], [3.452, 5.884, 10.01], [1.73, 10.159, 9.997], [10.504, 10.656, 10.927], [8.61, 8.196, 8.574], [10.672, 1.921, 0.282], [3.694, 4.492, 4.235], [1.307, 3.683, 4.718], [3.34, 6.536, 2.099], [1.278, 4.211, 7.542], [0.59, 6.131, 2.926], [5.47, 2.673, 1.749], [1.09, 6.121, 0.087], [9.057, 6.601, 2.677], [8.414, 9.857, 6.317], [0.2, 3.877, 9.887], [3.276, 1.529, 2.846], [9.136, 0.892, 2.253], [6.034, 1.15, 3.901], [7.392, 9.665, 3.585], [8.032, 11.002, 8.788], [2.351, 0.19, 5.059], [8.007, 1.44, 6.009], [3.513, 8.406, 10.929], [2.409, 8.685, 4.135], [5.638, 7.703, 2.014], [0.224, 8.017, 9.259], [8.095, 3.238, 1.857], [2.647, 3.904, 1.067], [5.883, 9.725, 9.441], [0.237, 2.161, 2.975], [0.142, 8.348, 0.969], [4.46, 0.856, 10.115], [1.998, 1.187, 0.373], [10.681, 10.466, 7.792], [8.685, 9.278, 0.951], [1.959, 6.373, 5.65]], "Sn": [[10.465, 6.378, 1.281], [3.006, 8.03, 6.146], [9.22, 0.523, 7.274], [4.724, 6.661, 8.654], [3.993, 1.949, 8.271], [2.716, 4.521, 6.089], [1.583, 8.045, 10.717], [7.007, 9.282, 7.779], [6.488, 0.508, 9.934], [4.093, 8.001, 3.214], [2.022, 4.541, 10.414]], "W": [[10.025, 2.596, 1.8], [10.698, 3.91, 8.19], [10.842, 2.835, 4.835], [0.769, 0.569, 10.397], [2.702, 11.038, 3.344], [6.818, 3.753, 0.264]]}}, "run_times": ["melt and quench on the learned potential PET-MAD-S 1.6 (with VASP's single points, to correct its pressure), 6 runs (98 to 102 atoms): 3,094 to 6,277 s each on 16 vCPUs (AMD EPYC).", "r²SCAN+rVV10 relaxation in VASP, 6 runs (98 to 102 atoms): 653 to 5,426 s each on 16 vCPUs (AMD EPYC).", "r²SCAN response to a field in VASP, 4 runs (98 to 102 atoms): 3,097 to 4,238 s each on 16 vCPUs (AMD EPYC).", "r²SCAN+rVV10 force constants in VASP, 4 runs (98 to 102 atoms): 894 to 1,679 s each on 16 vCPUs (AMD EPYC).", "r²SCAN+rVV10 elastic constants in VASP, 6 runs (98 to 102 atoms): 1,321 to 2,961 s each on 16 vCPUs (AMD EPYC, Intel Xeon).", "HSE06 levels in VASP, 4 runs (98 to 102 atoms): 259 to 600 s each on 16 vCPUs (AMD EPYC).", "r²SCAN optical spectrum in VASP, 4 runs (98 to 102 atoms): 2,280 to 3,621 s each on 16 vCPUs (AMD EPYC)."]}